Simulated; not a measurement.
{"material": "amorphous SiO₂/largely crystalline HfO₂ with an oxide layer of 75% Dy and 25% Ca", "family": "dipole layers between amorphous silica and largely crystalline hafnia", "design": {"dopant": "Ca", "codopant": "Dy", "share": 75}, "added_cations_1e14_per_cm2": {"Ca": 1.81, "Dy": 5.44}, "method": "Learned potentials made this structure. NEP89 quenched the two films, and PET-MAD relaxed them, and then, with every mass set to 25 u, melted the middle of the stack at 5000 K, held it at 3200 K for 4.5 ps, cooled it to 1400 K in 9 ps and then to 100 K, and relaxed it. r²SCAN in our DFT code at 500 eV (PAW, Γ point, dipole correction) then relaxed it for up to 12 steps, towards 0.12 eV/Å. Atoms tagged 0 stayed where the potentials put them, and those tagged 2 moved as one body. The undoped stacks' and crystalline oxides' values were calculated beforehand in our DFT code, with the same PAW files. A threshold shift is the vacuum step of a blank, which is the same stack with a layer of HfO₂, less this stack's. The learned potential is poor for open 4f shells, so it melted Y in place of Dy, and only the DFT relaxation tells the two apart. There Dy is trivalent, with its 4f electrons held in the core, so their levels are left out of the gap.", "check_against_measurements": "This method missed its check: for six elements, differences between mean shifts were 0.32 V off, where 0.25 was allowed and predicting no change gives 0.44. That supports a large change's direction, and not its size. The other quantities are unchecked. No measured shift was compared for Ca. Measured with Dy alone, in other stacks: about −0.25 V from a 1 nm cap, of which an unknown share reached the interface (Van Elshocht et al., Journal of Vacuum Science and Technology B 27, 209, 2009).", "limits": "There is no silicon channel, gate metal or fixed charge, and the layer was put at the interface by hand. The potentials have no explicit long-range electrostatics. PET-MAD's energies favour large dipoles more than r²SCAN's do, so it probably exaggerates differences between layers. The slab's free faces can set its gap. The melt's height is fixed by an assumed volume for each oxide, which the added thickness mostly repeats.", "note": "This is one small glass. Its step scatters from glass to glass by 0.6 to 1.2 V, depending on the layer, so only the mean of many is a prediction. A state's shares are as our DFT code divides it among the atoms, and another division would give other shares.", "caution": "Some of these results are doubtful; see the notes after them.", "zero_of_the_shifts": "The blank only adds HfO₂ to HfO₂, which should shift nothing, yet its vacuum step lies 0.26 ± 0.05 V from that of the stack with no layer, for an unknown cause. So the zero of these shifts is unsure by about that much, and those from the blank were mostly more negative than the measured ones.", "threshold_shift_of_all_cells_V": {"mean": -0.595, "standard_error": 0.078, "cells": 128, "mean_from_the_stack_with_no_layer": -0.33}, "r2SCAN": {"vacuum_step_hafnia_less_silica_eV": -2.789, "slab_gap_eV": 3.254, "highest_filled_state_shares": {"Si": 0.04, "O": 0.94, "Hf": 0.0, "Dy": 0.0, "Ca": 0.02}, "lowest_empty_state_shares": {"Si": 0.0, "O": 0.4, "Hf": 0.6, "Dy": 0.0, "Ca": 0.0}, "threshold_shift_V": 1.281, "largest_force_left_eV_per_angstrom": 0.089, "dopants": {"Ca": {"effective_coordination_number": 4.08, "oxygen_bond_angstrom": 2.309, "share_of_its_oxygens_on_Si": 0.57, "share_of_its_oxygens_on_Hf": 0.43}, "Dy": {"effective_coordination_number": 5.04, "oxygen_bond_angstrom": 2.24, "share_of_its_oxygens_on_Si": 0.54, "share_of_its_oxygens_on_Hf": 0.46}}, "Si_O_Si_bridges": 39, "oxygens_on_one_Si": 18, "O_O_bonds": 0}, "structure_from_the_learned_potentials": {"cell_angstrom": [10.5, 10.5, 29.0], "elements": "Si O O O O O O Si O Si O O Si O Si Si O O O O O O O Si O Si Si Si O Si O O Si O Si O O O Si Si O O O O O O Si Si O O O O O O Si Si O O O O O Si Si O O O O Si O Si O Si O Hf Hf O Hf Hf Hf O O Hf Hf O O Hf Hf O Hf O O O O O O O Hf O Hf Hf O O O Hf O O O O O O Hf O O Hf O O O Hf O O O Hf O O O Hf O Hf O O O O O O O Hf Hf O Hf Hf O O O O Dy Dy O O O O O O O O Dy Dy Ca O O Dy Ca Dy O", "tags": "0001010101010001011001101010100111000001011010011110001100101100101111101222212122212212112121222111122122112211111112222221122111212121122121111111111111111111111", "positions_angstrom": [[4.192, 7.309, 6.219], [10.113, 2.678, 6.895], [5.676, 0.878, 5.097], [7.926, 4.526, 15.948], [7.445, 2.252, 6.602], [3.133, 9.033, 14.754], [2.158, 2.069, 6.373], [3.101, 0.126, 14.709], [2.629, 6.923, 5.991], [2.332, 4.984, 12.338], [1.363, 6.406, 8.319], [1.298, 7.549, 10.551], [7.486, 5.762, 8.553], [6.693, 7.176, 8.44], [5.198, 10.013, 5.916], [7.833, 0.434, 9.582], [8.448, 8.192, 6.352], [7.64, 5.411, 10.133], [4.929, 6.036, 9.949], [10.499, 6.681, 5.951], [5.989, 3.708, 5.229], [1.238, 4.084, 13.109], [0.557, 8.675, 12.757], [3.377, 1.341, 7.169], [5.125, 8.643, 10.08], [1.363, 6.176, 6.691], [8.321, 0.527, 12.793], [5.959, 2.256, 5.979], [4.786, 0.4, 11.451], [1.162, 3.162, 7.055], [6.44, 9.789, 6.937], [6.143, 4.052, 13.987], [1.141, 6.087, 9.888], [8.176, 0.372, 11.163], [8.837, 1.728, 7.199], [5.156, 6.067, 5.859], [8.263, 9.516, 8.755], [6.666, 4.734, 7.599], [5.213, 7.354, 9.057], [8.885, 5.777, 11.204], [4.788, 8.552, 5.312], [4.039, 2.655, 10.044], [3.08, 8.946, 11.799], [4.737, 2.256, 7.079], [6.277, 0.967, 9.444], [1.644, 3.34, 8.61], [6.424, 5.077, 6.005], [5.269, 1.656, 10.529], [5.546, 8.706, 12.773], [2.208, 6.592, 12.87], [9.477, 7.156, 14.285], [8.926, 6.031, 7.869], [8.643, 1.626, 8.807], [3.774, 10.405, 6.585], [4.18, 8.078, 19.361], [9.506, 8.147, 13.04], [4.245, 7.67, 7.816], [7.83, 5.786, 5.504], [3.808, 4.409, 12.644], [1.404, 4.589, 6.368], [8.928, 7.32, 11.726], [4.69, 9.23, 11.549], [8.938, 6.659, 6.359], [8.978, 0.225, 6.587], [1.54, 1.965, 10.85], [2.813, 1.052, 8.666], [10.186, 5.488, 10.307], [2.459, 2.315, 9.624], [2.156, 5.101, 10.702], [1.831, 7.981, 12.007], [6.008, 2.695, 11.541], [8.029, 9.513, 7.145], [5.966, 4.908, 17.96], [9.522, 1.53, 23.477], [4.275, 9.364, 22.376], [0.776, 7.925, 23.9], [6.024, 1.528, 23.477], [0.823, 3.518, 18.523], [9.522, 6.78, 23.476], [4.121, 9.515, 20.104], [2.524, 8.247, 22.083], [7.772, 9.366, 22.379], [2.524, 6.776, 23.473], [4.287, 4.357, 20.079], [0.77, 5.484, 23.842], [0.774, 4.113, 22.374], [9.372, 6.057, 19.845], [7.768, 5.486, 23.849], [2.488, 0.59, 19.749], [2.119, 10.056, 18.056], [7.775, 2.679, 23.903], [8.653, 9.52, 13.323], [6.024, 2.999, 22.088], [4.537, 0.612, 15.305], [7.775, 7.928, 23.903], [4.273, 7.925, 23.902], [7.772, 4.116, 22.377], [0.686, 1.706, 19.662], [6.228, 0.84, 19.568], [4.237, 3.229, 18.209], [6.045, 2.337, 18.198], [2.524, 2.996, 22.082], [4.272, 2.676, 23.901], [0.913, 0.889, 17.048], [7.769, 0.237, 23.852], [9.512, 0.277, 21.892], [9.729, 4.914, 18.21], [4.219, 1.587, 19.687], [0.776, 2.675, 23.901], [2.519, 0.272, 21.891], [0.827, 8.364, 18.368], [7.854, 9.711, 20.176], [6.34, 10.129, 18.089], [2.487, 5.834, 19.856], [3.06, 1.073, 13.356], [2.442, 4.694, 18.193], [0.831, 4.408, 20.305], [0.774, 9.363, 22.375], [9.522, 8.251, 22.088], [6.019, 0.276, 21.891], [0.77, 0.234, 23.844], [4.274, 4.114, 22.374], [2.52, 5.522, 21.89], [9.354, 7.638, 18.429], [8.423, 4.789, 12.378], [6.024, 6.777, 23.476], [6.018, 5.525, 21.89], [5.972, 5.759, 19.793], [7.442, 7.777, 16.524], [0.817, 7.399, 16.66], [4.274, 0.234, 23.847], [10.013, 10.138, 17.915], [6.025, 8.25, 22.088], [2.368, 2.146, 17.901], [9.511, 5.526, 21.891], [5.765, 4.973, 15.805], [9.554, 0.368, 19.808], [9.523, 3.001, 22.088], [2.524, 1.527, 23.474], [7.383, 8.456, 18.372], [4.273, 5.483, 23.846], [8.134, 1.736, 19.521], [7.739, 4.5, 20.13], [10.155, 2.47, 17.188], [1.154, 1.948, 12.865], [5.027, 2.09, 13.683], [4.804, 6.575, 15.398], [5.507, 7.622, 18.563], [9.509, 1.609, 13.154], [4.241, 6.875, 20.475], [2.838, 7.585, 18.596], [1.578, 0.651, 15.251], [4.434, 3.586, 16.225], [0.79, 9.64, 20.27], [8.211, 3.41, 13.949], [5.649, 4.848, 11.582], [5.565, 8.755, 14.975], [7.555, 7.009, 19.928], [7.12, 1.27, 13.629], [9.232, 6.585, 16.295], [2.574, 7.015, 15.239], [7.925, 3.454, 18.072], [0.763, 6.914, 19.891]]}, "structure_after_r2SCAN": {"cell_angstrom": [10.5, 10.5, 29.0], "elements": "Si O O O O O O Si O Si O O Si O Si Si O O O O O O O Si O Si Si Si O Si O O Si O Si O O O Si Si O O O O O O Si Si O O O O O O Si Si O O O O O Si Si O O O O Si O Si O Si O Hf Hf O Hf Hf Hf O O Hf Hf O O Hf Hf O Hf O O O O O O O Hf O Hf Hf O O O Hf O O O O O O Hf O O Hf O O O Hf O O O Hf O O O Hf O Hf O O O O O O O Hf Hf O Hf Hf O O O O Dy Dy O O O O O O O O Dy Dy Ca O O Dy Ca Dy O", "tags": "0001010101010001011001101010100111000001011010011110001100101100101111101222212122212212112121222111122122112211111112222221122111212121122121111111111111111111111", "positions_angstrom": [[4.192, 7.309, 6.219], [10.113, 2.678, 6.895], [5.676, 0.878, 5.097], [7.958, 4.501, 15.802], [7.445, 2.252, 6.602], [3.158, 8.99, 14.67], [2.158, 2.069, 6.373], [3.144, 0.08, 14.582], [2.629, 6.923, 5.991], [2.399, 4.971, 12.301], [1.363, 6.406, 8.319], [1.347, 7.524, 10.526], [7.486, 5.762, 8.553], [6.693, 7.176, 8.44], [5.198, 10.013, 5.916], [7.836, 0.424, 9.553], [8.448, 8.192, 6.352], [7.656, 5.418, 10.128], [4.93, 6.066, 9.984], [10.499, 6.681, 5.951], [5.989, 3.708, 5.229], [1.294, 4.122, 13.122], [0.64, 8.681, 12.699], [3.377, 1.341, 7.169], [5.157, 8.685, 10.029], [1.363, 6.176, 6.691], [8.366, 0.494, 12.743], [5.959, 2.256, 5.979], [4.851, 0.445, 11.426], [1.162, 3.162, 7.055], [6.44, 9.789, 6.937], [6.174, 3.979, 13.868], [1.167, 6.06, 9.876], [8.173, 0.349, 11.131], [8.837, 1.728, 7.199], [5.156, 6.067, 5.859], [8.263, 9.516, 8.755], [6.666, 4.734, 7.599], [5.213, 7.354, 9.057], [8.913, 5.789, 11.172], [4.788, 8.552, 5.312], [4.064, 2.665, 10.009], [3.146, 8.96, 11.749], [4.737, 2.256, 7.079], [6.282, 0.941, 9.37], [1.644, 3.34, 8.61], [6.424, 5.077, 6.005], [5.309, 1.673, 10.442], [5.623, 8.758, 12.708], [2.311, 6.59, 12.807], [9.589, 7.115, 14.163], [8.926, 6.031, 7.869], [8.643, 1.626, 8.807], [3.774, 10.405, 6.585], [4.213, 8.054, 19.162], [9.595, 8.146, 12.954], [4.245, 7.67, 7.816], [7.83, 5.786, 5.504], [3.859, 4.357, 12.594], [1.404, 4.589, 6.368], [8.983, 7.347, 11.645], [4.746, 9.266, 11.494], [8.938, 6.659, 6.359], [8.978, 0.225, 6.587], [1.588, 1.992, 10.861], [2.813, 1.052, 8.666], [10.219, 5.449, 10.307], [2.478, 2.326, 9.61], [2.19, 5.07, 10.676], [1.91, 7.98, 11.953], [6.093, 2.702, 11.429], [8.029, 9.513, 7.145], [6.007, 4.866, 17.781], [9.551, 1.526, 23.27], [4.303, 9.36, 22.169], [0.804, 7.921, 23.693], [6.052, 1.524, 23.27], [0.838, 3.501, 18.322], [9.551, 6.776, 23.269], [4.145, 9.492, 19.898], [2.553, 8.243, 21.876], [7.801, 9.362, 22.172], [2.553, 6.772, 23.266], [4.307, 4.348, 19.886], [0.799, 5.48, 23.635], [0.802, 4.109, 22.167], [9.401, 6.042, 19.647], [7.797, 5.482, 23.642], [2.5, 0.575, 19.536], [2.122, 10.035, 17.858], [7.803, 2.675, 23.696], [8.738, 9.504, 13.282], [6.052, 2.995, 21.881], [4.581, 0.561, 15.169], [7.803, 7.924, 23.696], [4.302, 7.921, 23.695], [7.801, 4.112, 22.17], [0.69, 1.688, 19.464], [6.25, 0.816, 19.348], [4.252, 3.194, 18.017], [6.063, 2.297, 17.989], [2.552, 2.992, 21.875], [4.3, 2.672, 23.694], [0.902, 0.86, 16.865], [7.797, 0.233, 23.645], [9.54, 0.273, 21.685], [9.754, 4.896, 18.027], [4.239, 1.559, 19.491], [0.805, 2.671, 23.694], [2.548, 0.268, 21.684], [0.848, 8.332, 18.177], [7.881, 9.693, 19.985], [6.369, 10.096, 17.883], [2.517, 5.815, 19.647], [3.088, 1.023, 13.239], [2.458, 4.673, 17.991], [0.866, 4.388, 20.104], [0.803, 9.359, 22.168], [9.551, 8.247, 21.881], [6.047, 0.272, 21.684], [0.799, 0.23, 23.637], [4.302, 4.11, 22.168], [2.549, 5.518, 21.683], [9.383, 7.616, 18.256], [8.434, 4.833, 12.366], [6.052, 6.773, 23.269], [6.046, 5.521, 21.683], [6.001, 5.74, 19.591], [7.487, 7.743, 16.35], [0.844, 7.312, 16.524], [4.303, 0.23, 23.64], [10.01, 10.101, 17.728], [6.053, 8.246, 21.881], [2.374, 2.113, 17.724], [9.54, 5.522, 21.684], [5.782, 4.932, 15.634], [9.571, 0.354, 19.607], [9.552, 2.997, 21.881], [2.552, 1.523, 23.267], [7.421, 8.43, 18.177], [4.302, 5.479, 23.639], [8.153, 1.715, 19.317], [7.766, 4.485, 19.936], [10.16, 2.453, 16.997], [1.192, 1.98, 12.862], [5.07, 2.008, 13.499], [4.846, 6.538, 15.239], [5.536, 7.596, 18.361], [9.549, 1.59, 13.084], [4.269, 6.864, 20.284], [2.872, 7.564, 18.396], [1.611, 0.619, 15.1], [4.413, 3.584, 16.068], [0.816, 9.632, 20.075], [8.247, 3.36, 13.845], [5.714, 4.835, 11.55], [5.598, 8.737, 14.888], [7.577, 6.989, 19.738], [7.164, 1.23, 13.572], [9.259, 6.519, 16.126], [2.613, 6.961, 15.128], [7.941, 3.436, 17.88], [0.797, 6.897, 19.707]]}, "notes_on_the_results": {"known_limit": "Where our DFT code holds a lanthanide's 4f shell in the core, it uses pslibrary's PAW files with an added f projector. That projector was set by agreement with VASP, so a repeat in VASP isn't wholly independent. "}, "run_times": ["melt and quench of 2 cells with the learned potential PET-MAD, 64 runs (163 atoms): 2,611 to 8,496 s each on 4 vCPUs (AMD EPYC, Intel Xeon).", "r²SCAN relaxation in our DFT code, 128 runs (163 atoms): 133 to 1,072 s each on 16 vCPUs (AMD EPYC, Intel Xeon).", "HSE06 single point in our DFT code, 4 runs (163 atoms): 507 to 1,267 s each on 16 vCPUs (AMD EPYC, Intel Xeon)."]}